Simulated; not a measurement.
{"formula": "ErPdTl", "space_group": "P-62m", "property": "plasma frequency and Fermi velocity", "method": {"name": "r²SCAN", "program": "Our DFT code and BoltzTraP2 26.3.1", "known_error": "In our tests on 28 metals, its plasma frequencies missed the measured ones by 13% in the median and were mostly too high, most of all in the magnets Fe and FeSn, at 1.7 and 2.6 times the measured."}, "notes": ["BoltzTraP2 interpolated the bands from 247 irreducible k-points. The sums over the Fermi surface are at 300 K, without spin–orbit coupling. The plasma frequency is Drude's, unscreened. All electrons are taken to have one mean free path λ, which isn't calculated. Correlations that make electrons heavier are left out.", "The remaining notes are on the crystal's structure and ground state.", "Er is calculated as trivalent, with its 4f electrons held in the core, so their moment and levels are left out. Its PAW file is pslibrary's, regenerated with an added f projector that was set by agreement with VASP.", "The ground state's values with spin–orbit coupling are our DFT code's without it, plus the changes that VASP finds in r²SCAN, since our DFT code can't add it with our PAW files that hold 4f electrons in the core."], "caution": "The crystal's structure or ground state is in some doubt; see the notes after the results.", "values": {"plasma_frequency_eV": 3.6, "rms_fermi_velocity_1e5_m_per_s": 3.83, "resistivity_times_mean_free_path_1e-16_ohm_m2": 17.8, "lowest_plasma_frequency_eV": 2.92, "highest_plasma_frequency_eV": 4.67, "resistivity_times_mean_free_path_along_best_axis_1e-16_ohm_m2": 10.1, "resistivity_times_mean_free_path_along_worst_axis_1e-16_ohm_m2": 28.8}, "structure": {"cell": {"a": 7.827, "c": 3.647}, "sites": [["Er", "3f", 0.3995, 0, 0], ["Pd", "1a", 0, 0, 0], ["Pd", "2d", "1/3", "2/3", 0.5], ["Tl", "3g", 0.7278, 0, 0.5]], "relaxed_in": "r²SCAN", "starting_structure": "a measured one from the Crystallography Open Database"}, "ground_state": {"method": "r²SCAN", "program": "our DFT code", "energy_above_hull_meV_per_atom": 0, "magnetic_order_without_4f_moments": "none"}, "notes_on_the_results": {"notes": ["The plasma frequency is 2.92 eV in the ab plane and 4.67 along c, with a root mean square of 3.60. On their own k-mesh, these sums have 0.73 states per eV and atom at the Fermi level.", "The resistivity times λ is 28.8 × 10⁻¹⁶ Ω m² in the ab plane and 10.1 along c, with a harmonic mean of 17.8.", "The remaining notes are on the crystal's structure and ground state.", "Learned potentials relaxed some other structures of this formula and put them higher, and DFT didn't calculate them, so one may still be lower."]}, "run_times": {"this_property": ["Our DFT code, r²SCAN single point with band energies (9 atoms, 275 k-points, bands at 49 k-points): 35 s on 4 vCPUs (AMD EPYC).", "Our DFT code, r²SCAN single point with band energies, 4 runs (9 atoms, 275 k-points): from 14 s (bands at 120 k-points) to 21 s (bands at 320 k-points) on 16 vCPUs (AMD EPYC), summing to 71 s.", "BoltzTraP2, band interpolation and Boltzmann transport, 3 runs (9 atoms, 6 bands): from 7 s (247 irreducible k-points) to 8 s (120 irreducible k-points) on 4 vCPUs (AMD EPYC), summing to 23 s.", "Together these used 23 vCPU-minutes."]}}